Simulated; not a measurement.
{"formula": "Rb2NpO2F4", "space_group": "C2/m", "property": "magnetic ground state among collinear orders", "method": {"name": "r²SCAN+U (U = 1 eV on Np)", "program": "dft", "known_error": "Our tests don't give its error for the magnetic order of a compound of Np or Pu, and it can choose the wrong order, or give one to a crystal that really has none."}, "notes": ["The moments are spins alone, and a site's is that within a sphere whose radius is about 0.4 of its atom's shortest bond.", "The values with spin–orbit coupling rest on a further run, with no atom moved and the spins started along c. All the others leave it out. A small change in an actinide's spin doesn't show that the coupling matters little.", "The moments on neptunium are the spins alone, without the orbital moment, which opposes the spin and is usually as large or larger. The real moments on neptunium, and their order, may be quite different, or they may vanish.", "With spin–orbit coupling a gap in r²SCAN+U is usually too narrow, so it needn't be nearer the real one than the gap without."], "caution": "Some of these results are doubtful; see the notes after them.", "values": {"magnetic_order": "ferromagnetic", "kind_of_order_is_decided_in_this_method": false, "net_moment_μB_per_formula_unit": 1.0, "magnetisation_T": 0.072, "site_moments_μB": {"Np": 0.8, "O": -0.04}, "with_spin_orbit": {"sizes_of_spin_moments_μB": {"Np": 0.74}, "net_spin_moment_μB_per_formula_unit": 0.93}, "without_it_on_the_same_k_points": {"sizes_of_spin_moments_μB": {"Np": 0.8}, "net_spin_moment_μB_per_formula_unit": 1.0}}, "structure": {"cell": {"a": 10.519, "b": 6.411, "c": 4.773, "beta": 91.93}, "sites": [["Rb", "4i", 0.3384, 0, 0.6976], ["Np", "2a", 0, 0, 0], ["O", "4i", 0.134, 0, 0.2399], ["F", "8j", 0.0924, 0.2529, 0.7764]], "relaxed_in": "r²SCAN+U (U = 1 eV on Np)", "starting_structure": "a calculated one, made by putting other elements into a structure from the Materials Project or the Crystallography Open Database and relaxing it with the learned potential PET-OMat"}, "ground_state": {"method": "r²SCAN+U", "program": "dft", "energy_above_hull_meV_per_atom": 0}, "notes_on_the_results": {"notes": ["The lowest orders that were compared lie within 1 meV per magnetic atom of each other, so in this method the crystal would order only below about 10 K, if at all, unless other pairs of spins couple more strongly.", "The magnetic order is undecided, since the lowest states are too close to rank with confidence. One of them has opposed spins and no net moment, and the values are for another.", "This is the lowest state found from seven collinear starts. With the full k-points, and relaxed only where that promised a gain, the best other state, in which the share of Np–Np pairs that are opposed is all at 4.77 Å and none at 6.16 Å, lies within 0.1 meV per Np of it.", "The electrons with a U may settle in several states, and this is the lowest that a search found in this cell."]}}